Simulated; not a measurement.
{"formula": "Al2Se3", "space_group": "Cc", "property": "point defect", "of": {"defect": "Se vacancy", "site": ["Se", "4a", 0.3628, 0.4112, 0.1152]}, "method": {"name": "r²SCAN supercell at one k-point, searched from several starting structures in PBEsol, corrected for its size, and set against HSE06's band edges", "program": "VASP 6.6.1, with our DFT code for the band edges and the permittivity, and pydefect 0.10.1 for the correction", "known_error": "Seven anion vacancies' levels were 0.6 eV from measured ones on average; formation energies were 0.5 eV off for Schottky and Frenkel pairs, nearly all in halides, and a like calculation of neutral oxygen vacancies was 0.8 eV off."}, "notes": ["Charges from +2 to 0 were calculated, in a supercell of 50 atoms whose images lie 10.2 Å apart. There, at one mean-value k-point, away from Γ, VASP relaxed nine defect structures with PBEsol, and then, with r²SCAN, the best at each charge that the defect held. A relaxation stops, often at its first step in the second functional, once it is predicted to gain under 4 meV more in the first or 8 meV in the second, and that gain is counted. One that runs out of steps may have up to 50 meV left. The size correction (after Kumagai and Oba) uses a static permittivity of 7.2 to 10.3 by axis. Of three sites it is on the one that is lowest at a charge of +2, by 0.18 and 1.03 eV in PBEsol. Its other charges were started only there, and on another site its levels may differ.", "The remaining notes are on the crystal's structure and ground state.", "The gap in r²SCAN is typically 20 to 30% too narrow, by our tests."], "caution": "Some of these results are doubtful; see the notes after them.", "structure": {"cell": {"a": 11.824, "b": 6.78, "c": 7.392, "beta": 121.09}, "sites": [["Al", "4a", 0, 0.0657, 0], ["Al", "4a", 0.1589, 0.4035, 0.4879], ["Se", "4a", 0.0292, 0.4139, 0.1035], ["Se", "4a", 0.2021, 0.0889, 0.6288], ["Se", "4a", 0.3628, 0.4112, 0.1152]], "relaxed_in": "r²SCAN", "starting_structure": "a measured one from the Crystallography Open Database"}, "values": {"host_band_gap_eV": 2.89, "stable_charges": [2, 0], "further_charges_may_be_stable": true, "transition_levels": [{"charges": "+2/0", "above_valence_band_eV": 0.83, "below_conduction_band_eV": 2.06}], "formation_energy_with_fermi_level_at_valence_band_top_eV": {"+2": -0.18, "+1": 1.28, "0": 1.47}, "formation_energy_with_fermi_level_in_mid_gap_eV": 1.47, "growth_for_these_energies": {"favours_the_defect": "most", "chemical_potentials_from_elements_at_0_K_eV": {"Se": -1.55}, "in_equilibrium_with": ["solid Al₇Se₁₀ (structure by analogy)"]}, "opposite_growth": {"chemical_potentials_from_elements_at_0_K_eV": {"Se": 0.0}, "in_equilibrium_with": ["elemental Se"], "adds_to_formation_energy_eV": 1.55}}, "ground_state": {"method": "r²SCAN", "program": "our DFT code", "energy_above_hull_meV_per_atom": 0, "magnetic_order": "none"}, "notes_on_the_results": {"notes": ["Aligned by the mean electrostatic potential, HSE06's valence-band top lies 0.35 eV below r²SCAN's, and its conduction-band bottom 0.03 eV above r²SCAN's, whose gap is 2.51 eV with the supercell's settings. Unless it is said below, a deep level stays put while those edges move, so its depth changes by that edge's shift.", "The level (+2/0) takes more than one electron at once (negative U), and there the charge +1 lies 0.64 eV higher.", "At a charge of +2, one Al atom nearby moves 1.6 Å away from the site, and then has 4 Se at 2.33 to 2.66 Å, while 2 other Al atoms move 1.3 to 1.4 Å away from the site. At a charge of 0, one Al atom nearby moves 1.2 Å away from the site, and then has 4 Se at 2.29 to 2.48 Å, while 2 other Al atoms move 0.6 to 0.7 Å towards the site.", "No run was made at a negative charge, since the search stops where PBEsol shows no level of the defect's own for more electrons, so such a state isn't ruled out.", "A separate search, for the crystal's doping limits, found this defect lower, with a formation energy at the valence-band top of 3.94 eV at a charge of −1 and 6.11 eV at −2, though perhaps on another site. So a stable charge or a level may be missing or wrong here.", "With the Fermi level less than 0.09 eV above the valence-band top its energy is below zero, so it would form until it had pushed the Fermi level back.", "Only the nearest neighbours are listed, so longer bonds may be left out. HSE06 often makes so wide a gap too narrow, by a few tenths of an eV or, in the widest, by over 2 eV, so levels may lie further from one edge or both than is given, and one just inside the true gap may be missed. The edges' error also passes into the formation energies of charged states, and of those with a shallow or localised carrier."]}, "run_times": {"this_property": ["Our DFT code, r²SCAN single point (10 atoms, 36 k-points): 8 s on 4 vCPUs (AMD EPYC).", "Our DFT code, HSE06 single point with band energies (10 atoms, 36 k-points, bands at 5 k-points): 94 s on 16 vCPUs (AMD EPYC).", "Our DFT code, r²SCAN single point with band energies (10 atoms, 75 k-points, bands at 4 k-points): 13 s on 4 vCPUs (AMD EPYC).", "Our DFT code, r²SCAN DFPT Γ-point phonons, permittivity and Born charges with their ground state (10 atoms, 60 k-points, further k-points of its own for the field's response): 46 s on 16 vCPUs (AMD EPYC).", "pydefect, finite-size charge corrections, 8 runs: 2 to 4 s each on 4 vCPUs (AMD EPYC), summing to 24 s.", "Its runs, timed or not, include those on the perfect crystal, and any on an element, but not those behind its hull of competing phases."]}}